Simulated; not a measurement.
{"formula": "BaRhIn2", "space_group": "Cmcm", "property": "Bader charges", "method": {"name": "r²SCAN, with Bader's analysis of the density", "program": "our DFT code", "known_error": "In our tests on over 100 crystals, our DFT code's and VASP's mean charges of an element differed by 0.01 e in the median, and by about 0.3 e at most, in perchlorates, where our DFT code's match a calculation with all the electrons."}, "notes": ["A Bader charge is not an oxidation state: in a salt it's usually smaller, and in an alloy it also counts how the atoms share the space.", "Our own script averages the atoms' charges, and gives any maximum of the density on a bond between two like atoms of a non-metal or metalloid to those atoms.", "Electrons between the atoms, as in an electride, count as an atom's unless the density has a maximum there."], "structure": {"cell": {"a": 4.532, "b": 11.576, "c": 7.99}, "sites": [["Ba", "4c", 0, 0.0486, 0.25], ["Rh", "4c", 0, 0.7856, 0.25], ["In", "8f", 0, 0.3316, 0.0556]], "relaxed_in": "r²SCAN", "starting_structure": "a calculated one from the Materials Project"}, "values": {"mean_charges_e": {"Ba": 1.18, "Rh": -1.08, "In": -0.05}, "mean_basin_volumes_Å3": {"Ba": 27.6, "Rh": 24.4, "In": 26.4}}, "ground_state": {"method": "r²SCAN", "program": "our DFT code", "energy_above_hull_meV_per_atom": 0, "magnetic_order": "none"}, "run_times": {"this_property": ["Our DFT code, r²SCAN single point with Bader charges (8 atoms, 480 k-points): 33 s on 4 vCPUs (Intel Xeon)."]}}